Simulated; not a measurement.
{"formula": "AgCmS2", "space_group": "P2_1/c", "property": "relaxed structure and formation energy", "method": {"name": "r²SCAN", "program": "dft", "known_error": "On compounds of Pa to Cm in our tests, with or without rVV10, it missed over 50 measured formation enthalpies by 0.07 to 0.08 eV per atom and 147 volumes by 2.2% on average."}, "notes": ["DFT took every step of the relaxation. No distortion of lower symmetry was looked for, except any that an order of spins or orbitals brings, so the crystal may be unstable against one.", "The values with spin–orbit coupling rest on a further run, with no atom moved and the spins started along c. All the others leave it out. With Pa to Cm we haven't tested the coupling's effect on the formation energy against measurement, and it can differ much between functionals and between programs.", "The hull is built from a list of measured and predicted phases of these elements, in the same method. Most of those were relaxed by a learned potential and then loosely by DFT, which in a few left the potential's cell as it was.", "In our tests the cohesive energies of 22 transition metals missed by 0.4 eV per atom on average, and a compound carries its elements' errors in proportion.", "In our tests the cohesive energies of Th to Cm missed by up to 1 eV per atom.", "The density takes Cm's mass number as 247.", "A label such as S1 counts that element's sites, in the structure's order.", "Nearly all the compounds of Cm from which the hull is built are copies of like elements' compounds, so a missing competing phase is likelier than usual.", "Curium has no stable isotope, so this crystal is radioactive.", "The gap in r²SCAN is typically 20 to 30% too narrow, by our tests.", "r²SCAN can choose the wrong magnetic order, or give one to a crystal that really has none."], "caution": "Some of these results are doubtful; see the notes after them.", "structure": {"cell": {"a": 6.912, "b": 7.099, "c": 7.115, "beta": 102.06}, "sites": [["Ag", "4e", 0.1828, 0.0767, 0.1364], ["Cm", "4e", 0.2967, 0.5553, 0.1999], ["S", "4e", 0.0708, 0.6612, 0.8355], ["S", "4e", 0.4324, 0.239, 0.9904]], "relaxed_in": "r²SCAN", "before_relaxation": {"source": "a guess, made by putting other elements into another crystal's structure, with its cell estimated from like compounds, by learned potentials and a fit to DFT's volumes", "space_group": "P2_1/c", "cell": {"a": 6.609, "b": 7.345, "c": 7.044, "beta": 97.66}, "sites": [["Ag", "4e", 0.0989, 0.1605, 0.0556], ["Cm", "4e", 0.3062, 0.5506, 0.2015], ["S", "4e", 0.098, 0.6098, 0.7962], ["S", "4e", 0.4421, 0.231, 0.9939]]}}, "values": {"formation_energy_eV_per_atom": -1.458, "energy_above_hull_meV_per_atom": 10, "cohesive_energy_eV_per_atom": 4.6, "band_gap_eV": 1.58, "gap_is_direct": false, "least_direct_gap_eV": 1.7, "density_g_per_cm3": 8.15, "volume_Å3_per_atom": 21.34, "magnetic_order": "antiferromagnetic", "kind_of_order_is_decided_in_this_method": true, "net_moment_μB_per_formula_unit": 0.0, "formation_energy_with_spin_orbit_eV_per_atom": -1.438, "band_gap_with_spin_orbit_eV": 1.58, "dimensions_of_bonding": 3, "is_polar": false, "nearest_neighbours_Å": {"Ag–S": 2.43, "Cm–S": 2.83}, "neighbours": {"Ag": "4 S (3 at 2.43 to 2.59 and 1 at 3.04 Å), 1 Ag at 3.05 Å and 3 Cm (1 at 3.49, 1 at 3.50 and 1 at 3.54 Å) [1 more S at 3.50 Å]", "Cm": "7 S at 2.83 to 2.95 Å and 3 Ag (1 at 3.49, 1 at 3.50 and 1 at 3.54 Å)", "S1": "2 Ag at 2.43 and 2.59 Å and 3 Cm (1 at 2.83, 1 at 2.84 and 1 at 2.93 Å)", "S2": "2 Ag at 2.48 and 3.04 Å and 4 Cm (1 at 2.89, 1 at 2.92 and 2 at 2.95 Å)"}, "lowest_mixture_of_other_formulas": [{"formula": "Cm2S3", "space_group": "Pnma", "share_of_atoms": 0.625, "formation_energy_eV_per_atom": -2.266, "structure_is_by_analogy": true}, {"formula": "Ag2S", "space_group": "Cmcm", "share_of_atoms": 0.375, "formation_energy_eV_per_atom": -0.125, "structure_is_from": "the Materials Project"}], "energy_above_that_mixture_meV_per_atom": 5}, "notes_on_the_results": {"notes": ["The crystal's relaxation moved far from the starting structure.", "Through its 4 S, Ag shares a face with 1 Cm, edges with 3 Cm, and corners with 4 Ag (Ag–S–Ag 103 to 148°) and 5 Cm. Through its 7 S, Cm shares a face with 1 Ag, edges with 3 Ag and 7 Cm, and corners with 5 Ag and 4 Cm.", "The formation energy is relative to fcc Ag, antiferromagnetic distorted double hcp Cm and orthorhombic S₈.", "The crystal lies 10 meV per atom above another structure of this formula, one built by analogy with a form of YAgS₂, in space group P4_12_12. That structure has a formation energy of −1.468 eV per atom and 24.0 Å³ per atom, and is listed with 32 atoms in its primitive cell. On its own mesh of k-points, that structure's gap is 2.1 eV in r²SCAN (a full calculation may find another magnetic order, and a gap that differs by about 1 eV).", "The relaxed crystal is itself among the listed phases, one built by analogy with a form of GdCuS₂.", "The band gap is indirect, from a point near k = (0.1, 0.17, 0.17) to Γ. At their nearest, the two edges' k-points lie 0.24 Å⁻¹ apart. The least direct gap lies at a point near k = (0.04, 0, 0.07). Here k is in the reciprocal axes of the conventional cell."]}, "run_times": {"relaxation_and_ground_state": ["r²SCAN single point, 7 runs (16 atoms, spin-polarised): from 19 s (24 k-points, light settings) to 37 s (36 k-points) on 4 vCPUs (AMD EPYC), summing to 2.8 min.", "r²SCAN single point, 13 runs (spin-polarised): from 12 s (16 atoms, 3×3×3 k-mesh, light settings) to 2.0 min (16 atoms, 126 k-points) on 16 vCPUs (Intel Xeon), summing to 8.3 min.", "r²SCAN relaxation, 2 runs (16 atoms, 36 k-points, spin-polarised): 19 s (2 steps) and 1.8 min (15 steps) on 16 vCPUs (AMD EPYC).", "r²SCAN single point with band energies, 4 runs (16 atoms, spin-polarised): from 42 s (3×3×3 k-mesh, bands at 16 k-points) to 3.2 min (126 k-points, bands at 89 k-points) on 16 vCPUs, summing to 7.0 min.", "r²SCAN+SOC single point with band energies (16 atoms, 3×3×3 k-mesh, bands at 16 k-points): 13 min on 16 vCPUs (Intel Xeon).", "Together these used 8.4 vCPU-hours."]}}